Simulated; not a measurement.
{"formula": "ZnSiO3", "space_group": "C2/c", "property": "a calculation that gave no result", "of": {"calculation": "a search for hops corrected in HSE06", "settings": {"ion": "Zn", "by": "vacancy", "directions": 1}}, "method": {"name": "a search for hops corrected in HSE06, for the crystal as relaxed in r²SCAN", "program": "dft"}, "notes": ["The remaining notes are on the crystal's structure and ground state.", "The measured crystal that matches it was made under high pressure, and may be only metastable at normal pressure.", "The gap in r²SCAN is typically 20 to 30% too narrow, by our tests."], "structure": {"cell": {"a": 9.8, "b": 9.204, "c": 5.294, "beta": 111.72}, "sites": [["Zn", "4e", 0, 0.109, 0.25], ["Zn", "4e", 0, 0.766, 0.25], ["Si", "8f", 0.1976, 0.4154, 0.2334], ["O", "8f", 0.1207, 0.2606, 0.1253], ["O", "8f", 0.1231, 0.0865, 0.644], ["O", "8f", 0.1448, 0.4735, 0.4737]], "relaxed_in": "r²SCAN", "starting_structure": "a measured one from the Crystallography Open Database"}, "ground_state": {"method": "r²SCAN", "program": "dft", "energy_above_hull_meV_per_atom": 28, "magnetic_order": "none"}, "notes_on_the_results": {"notes": ["No barrier is given for Zn by vacancies, since HSE06's saddle wasn't reached in 10 steps. The search ran in the learned potential PET-MAD, in a supercell of 60 atoms that repeats every 9.2 Å, with the crystal's lattice held. The vacancy is made by removing Zn²⁺, against a uniform background charge. The lattice is r²SCAN's, and HSE06's own could give another barrier. r²SCAN by the DFT code ran first, and put the saddle that seems to limit the path at 0.82 eV above one form of the vacancy, which needn't be the lowest in r²SCAN, with no correction for the cell's size. That isn't HSE06's value. As the potential relaxes it in this supercell, without DFT, the vacancy is lowest at Zn2. It is 0.30 eV higher at Zn1. Energies are counted from the vacancy's lowest form, and the potential's values, in the same supercell, are in brackets. Those values and all of the potential's other figures below come from structures that the potential relaxed and DFT didn't. The vacancy's hop calculated in HSE06 is one from Zn2 to Zn1, of 2.89 Å in the bc plane, with its saddle at 2.36 eV (0.75). DFT's steps broke off before they had settled the saddle at 2.36 eV, so that energy is only the last step's, and is no result. The potential's own energies, on structures that it relaxed and DFT didn't, give 0.75 eV in this supercell. Taken as they stand, DFT's give a path along c at 2.36 eV. That figure comes from a run that broke down, so it is no result. In the supercell the potential has 0.75 eV for the saddle that limits its own easiest path, and on the same structures, with no atom moved, a second potential, PET-OMat, has 0.83 eV."]}, "run_times": {"this_calculation": ["HSE06 single point, 14 runs: from 17 s (20 atoms, 18 k-points) to 34 s (59 atoms, 1 k-point, charged cell) on 16 vCPUs (AMD EPYC), summing to 5.8 min.", "r²SCAN single point, 12 runs: from 4 s (20 atoms, 18 k-points) to 13 s (59 atoms, 1 k-point, charged cell) on 4 vCPUs (AMD EPYC), summing to 1.8 min.", "The learned potential PET-MAD, relaxations and nudged elastic bands for a vacancy's hops, then single points of the smaller cell in PET-OMat (59 atoms, at least 6 paths, minima and saddles relaxed again with 299 atoms): 18 min on 16 vCPUs (Intel Xeon).", "The learned potential PET-MAD, finite-difference Hessian to precondition DFT's steps, 2 runs (59 atoms): 42 to 50 s each on 4 vCPUs (Intel Xeon).", "Together these used 6.6 vCPU-hours."]}}